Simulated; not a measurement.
{"formula": "ScTaVO6", "space_group": "P4_2nm", "property": "magnetic ground state among collinear orders", "method": {"name": "r²SCAN+U (U = 1 eV on V)", "program": "dft", "known_error": "On oxides and halides with a U in our tests, it told rightly whether a magnet has a net moment or is an antiferromagnet in 158 of 184, missed measured ordered moments by 0.3 μB on average, and gave an order to 10 of 11 that really have none. Its competing phases and elements may have used one too. Put on one zero, their energies agreed within 0.13 meV per atom in nine of ten, but about one magnetic run in fifty ended in another state."}, "notes": ["The moments are spins alone, and a site's is that within a sphere whose radius is about 0.4 of its atom's shortest bond.", "A label such as O3 counts that element's sites, in the structure's order.", "The values with spin–orbit coupling rest on a further run, with no atom moved and the spins started along c. All the others leave it out.", "A U can give moments to a compound with one d electron that really has none, as it does the metal SrVO₃, and VO₂, whose ions really pair."], "caution": "Some of these results are doubtful; see the notes after them.", "structure": {"cell": {"a": 4.66, "c": 9.236}, "sites": [["Sc", "2a", 0, 0, 0], ["Ta", "2a", 0, 0, 0.3382], ["V", "2a", 0, 0, 0.6698], ["O", "4c", 0.1871, 0.1871, 0.5052], ["O", "4c", 0.201, 0.201, 0.8274], ["O", "4c", 0.2107, 0.2107, 0.1803]], "relaxed_in": "r²SCAN+U (U = 1 eV on V)", "starting_structure": "a calculated one from the Alexandria database"}, "values": {"magnetic_order": "ferromagnetic", "kind_of_order_is_decided_in_this_method": true, "net_moment_μB_per_formula_unit": 1.0, "magnetisation_T": 0.12, "site_moments_μB": {"V": 0.82, "O3": -0.03}, "with_spin_orbit": {"sizes_of_spin_moments_μB": {"V": 0.82}, "net_spin_moment_μB_per_formula_unit": 1.0}, "without_it_on_the_same_k_points": {"sizes_of_spin_moments_μB": {"V": 0.82}, "net_spin_moment_μB_per_formula_unit": 1.0}, "list_of_orders": [{"order": "parallel spins", "energy_meV_per_magnetic_atom": 0}, {"order": "spins opposed in none of the V–V pairs at 4.66 Å, half at 5.67 Å and none at 6.59 Å", "energy_meV_per_magnetic_atom": 0.7}, {"order": "spins opposed in half of the V–V pairs at 4.66 Å, half at 5.67 Å and all at 6.59 Å", "energy_meV_per_magnetic_atom": 0.7}, {"order": "spins opposed in half of the V–V pairs at 4.66 Å, half at 5.67 Å and half at 6.59 Å", "energy_meV_per_magnetic_atom": 0.9}, {"order": "spins opposed in all of the V–V pairs at 4.66 Å, half at 5.67 Å and none at 6.59 Å", "energy_meV_per_magnetic_atom": 1.4}]}, "ground_state": {"method": "r²SCAN+U", "program": "dft", "energy_above_hull_meV_per_atom": 50}, "notes_on_the_results": {"notes": ["By their coarse meshes of k-points, the list's energies can be several meV off.", "This is the lowest state found from nine collinear starts. The list's distances and energies, per V, are from rougher runs with fewer k-points, on the structure relaxed from parallel spins. With the full k-points, and relaxed only where that promised a gain, the best other state of short period (spins opposed in none of the pairs at 4.66 Å, all at 5.67 Å and none at 6.59 Å) lies 1.3 meV per V higher. An order that turns over less often, as with two layers up and two down, lies closer to parallel spins, at +0.7 meV per V with the full k-points, but isn't counted as the best other state. At least one more order whose period is longer than the shortest in its direction lies closer too, and isn't counted either. The list leaves out further states, from +1.3 up.", "The electrons with a U may settle in several states, and this is the lowest that a search found in this cell."]}}